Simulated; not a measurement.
{"formula": "Ti3V3N", "space_group": "Fd-3m", "property": "Bader charges", "method": {"name": "r²SCAN, with Bader's analysis of the density", "program": "our DFT code", "known_error": "In our tests on over 100 crystals, our DFT code's and VASP's mean charges of an element differed by 0.01 e in the median, and by about 0.3 e at most, in perchlorates, where our DFT code's match a calculation with all the electrons."}, "notes": ["Sites are numbered by element in the order of the structure's list, and are given only where an element's atoms differ by 0.05 e or more.", "A Bader charge is not an oxidation state: in a salt it's usually smaller, and in an alloy it also counts how the atoms share the space.", "Our own script averages the atoms' charges, and gives any maximum of the density on a bond between two like atoms of a non-metal or metalloid to those atoms.", "Electrons between the atoms, as in an electride, count as an atom's unless the density has a maximum there."], "structure": {"origin_choice": 2, "cell": {"a": 11.429}, "sites": [["Ti", "48f", 0.4412, 0.125, 0.125], ["V", "16c", 0, 0, 0], ["V", "32e", 0.2072, 0.2072, 0.2072], ["N", "16d", 0.5, 0.5, 0.5]], "relaxed_in": "r²SCAN", "starting_structure": "a calculated one from the Alexandria database"}, "values": {"mean_charges_e": {"Ti": 1.12, "V": -0.49, "N": -1.89}, "charges_of_unlike_sites_e": {"V1": -0.56, "V2": -0.45}, "mean_basin_volumes_Å3": {"Ti": 11.4, "V": 15.8, "N": 11.9}}, "ground_state": {"method": "r²SCAN", "program": "our DFT code", "energy_above_hull_meV_per_atom": 83, "magnetic_order": "none"}, "run_times": {"this_property": ["Our DFT code, r²SCAN single point with Bader charges (28 atoms, 6×6×6 k-mesh): 3.4 min on 4 vCPUs (Intel Xeon)."]}}